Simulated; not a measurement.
{"formula": "C22H22Ag2N8O6S2", "space_group": "P-1", "property": "electric field gradients and quadrupole couplings", "method": {"name": "r²SCAN+rVV10", "program": "dft", "known_error": "In our tests on 74 crystals, 83 quadrupole couplings of various elements lay typically 10% from the measured ones, and within 25% four times in five, though small ones can be far off."}, "notes": ["The gradients are for atoms at rest. Vzz is the tensor's principal value of largest size. A coupling is the size of eQVzz/h, for the isotope's tabulated quadrupole moment Q (Stone, IAEA, INDC(NDS)-0833, 2021). A site's number counts its element's sites in the structure's order.", "Our tests had no ²H, and no ¹⁴N in a molecule. Where water or a CH₃, NH₃ or NH₄ group turns, a measured coupling is an average, and can be far smaller.", "The remaining notes are on the crystal's structure and ground state.", "r²SCAN+rVV10 puts Cu's and Ag's filled d levels too high, so such a compound's gap is typically 0.6 to 1.1 eV too narrow, and can close."], "structure": {"cell": {"a": 8.431, "b": 8.784, "c": 10.114, "alpha": 63.76, "beta": 77.18, "gamma": 67.69}, "sites": [["Ag", "2i", 0.2237, 0.4576, 0.2207], ["C", "2i", 0.0171, 0.9684, 0.4422], ["C", "2i", 0.1048, 0.092, 0.5798], ["C", "2i", 0.1422, 0.4817, 0.6114], ["C", "2i", 0.1479, 0.2983, 0.8419], ["C", "2i", 0.174, 0.9701, 0.3537], ["C", "2i", 0.2546, 0.0903, 0.4923], ["C", "2i", 0.2295, 0.696, 0.8472], ["C", "2i", 0.2894, 0.0288, 0.379], ["C", "2i", 0.3077, 0.3705, 0.6346], ["C", "2i", 0.3855, 0.6101, 0.7952], ["C", "2i", 0.4325, 0.7583, 0.8979], ["O", "2i", 0.0859, 0.9536, 0.1274], ["O", "2i", 0.2987, 0.6924, 0.2871], ["O", "2i", 0.3706, 0.963, 0.1184], ["N", "2i", 0.0431, 0.4354, 0.7419], ["N", "2i", 0.2622, 0.7892, 0.9111], ["N", "2i", 0.3082, 0.2554, 0.7806], ["N", "2i", 0.4887, 0.3497, 0.1727], ["H", "2i", 0.0793, 0.1388, 0.6674], ["H", "2i", 0.0899, 0.5897, 0.511], ["H", "2i", 0.1125, 0.2249, 0.9553], ["H", "2i", 0.1012, 0.702, 0.841], ["H", "2i", 0.173, 0.8684, 0.9604], ["H", "2i", 0.347, 0.1368, 0.51], ["H", "2i", 0.4073, 0.0294, 0.3099], ["H", "2i", 0.4164, 0.1621, 0.8346], ["H", "2i", 0.4231, 0.3662, 0.5625], ["H", "2i", 0.417, 0.5229, 0.7383], ["H", "2i", 0.4931, 0.8145, 0.9402], ["S", "2i", 0.236, 0.8873, 0.2114]], "relaxed_in": "r²SCAN+rVV10", "starting_structure": "a measured one from the Crystallography Open Database"}, "values": {"sites": {"Ag": {"Vzz_1e21_V_per_m2": -25.1, "asymmetry": 0.25}, "C1": {"Vzz_1e21_V_per_m2": 2.48, "asymmetry": 0.29}, "C2": {"Vzz_1e21_V_per_m2": 3.18, "asymmetry": 0.3}, "C3": {"Vzz_1e21_V_per_m2": -2.27, "asymmetry": 0.05}, "C4": {"Vzz_1e21_V_per_m2": -2.03, "asymmetry": 0.13}, "C5": {"Vzz_1e21_V_per_m2": -2.01, "asymmetry": 0.49}, "C6": {"Vzz_1e21_V_per_m2": 3.05, "asymmetry": 0.2}, "C7": {"Vzz_1e21_V_per_m2": -2.31, "asymmetry": 0.51}, "C8": {"Vzz_1e21_V_per_m2": 3.26, "asymmetry": 0.06}, "C9": {"Vzz_1e21_V_per_m2": -2.3, "asymmetry": 0.48}, "C10": {"Vzz_1e21_V_per_m2": -2.25, "asymmetry": 0.05}, "C11": {"Vzz_1e21_V_per_m2": -2.01, "asymmetry": 0.04}, "O1": {"Vzz_1e21_V_per_m2": 12.2, "asymmetry": 0.21, "isotope": "17O", "quadrupole_coupling_size_MHz": 7.54, "highest_NQR_line_MHz": 2.24}, "O2": {"Vzz_1e21_V_per_m2": 12.0, "asymmetry": 0.11, "isotope": "17O", "quadrupole_coupling_size_MHz": 7.43, "highest_NQR_line_MHz": 2.22}, "O3": {"Vzz_1e21_V_per_m2": 12.2, "asymmetry": 0.09, "isotope": "17O", "quadrupole_coupling_size_MHz": 7.57, "highest_NQR_line_MHz": 2.27}, "N1": {"Vzz_1e21_V_per_m2": -4.28, "asymmetry": 0.58, "Vzz_axis": "at 52° to its shortest bond (to C)", "isotope": "14N", "quadrupole_coupling_size_MHz": 2.12, "highest_NQR_line_MHz": 1.89}, "N2": {"Vzz_1e21_V_per_m2": -3.69, "asymmetry": 0.5, "Vzz_axis": "at 90° to the line to its nearest atom, an H", "isotope": "14N", "quadrupole_coupling_size_MHz": 1.82, "highest_NQR_line_MHz": 1.6}, "N3": {"Vzz_1e21_V_per_m2": -3.26, "asymmetry": 0.78, "Vzz_axis": "at 89° to the line to its nearest atom, an H", "isotope": "14N", "quadrupole_coupling_size_MHz": 1.61, "highest_NQR_line_MHz": 1.52}, "N4": {"Vzz_1e21_V_per_m2": -4.33, "asymmetry": 0.55, "Vzz_axis": "at 52° to its shortest bond (to C)", "isotope": "14N", "quadrupole_coupling_size_MHz": 2.14, "highest_NQR_line_MHz": 1.9}, "H1": {"Vzz_1e21_V_per_m2": 2.81, "asymmetry": 0.07, "isotope": "2H", "quadrupole_coupling_size_MHz": 0.194, "highest_NQR_line_MHz": 0.149}, "H2": {"Vzz_1e21_V_per_m2": 2.99, "asymmetry": 0.07, "isotope": "2H", "quadrupole_coupling_size_MHz": 0.207, "highest_NQR_line_MHz": 0.159}, "H3": {"Vzz_1e21_V_per_m2": 2.87, "asymmetry": 0.11, "isotope": "2H", "quadrupole_coupling_size_MHz": 0.198, "highest_NQR_line_MHz": 0.154}, "H4": {"Vzz_1e21_V_per_m2": 3.0, "asymmetry": 0.09, "isotope": "2H", "quadrupole_coupling_size_MHz": 0.207, "highest_NQR_line_MHz": 0.16}, "H5": {"Vzz_1e21_V_per_m2": 3.11, "asymmetry": 0.14, "isotope": "2H", "quadrupole_coupling_size_MHz": 0.215, "highest_NQR_line_MHz": 0.169}, "H6": {"Vzz_1e21_V_per_m2": 2.89, "asymmetry": 0.06, "isotope": "2H", "quadrupole_coupling_size_MHz": 0.2, "highest_NQR_line_MHz": 0.152}, "H7": {"Vzz_1e21_V_per_m2": 2.89, "asymmetry": 0.05, "isotope": "2H", "quadrupole_coupling_size_MHz": 0.199, "highest_NQR_line_MHz": 0.152}, "H8": {"Vzz_1e21_V_per_m2": 2.74, "asymmetry": 0.13, "isotope": "2H", "quadrupole_coupling_size_MHz": 0.189, "highest_NQR_line_MHz": 0.148}, "H9": {"Vzz_1e21_V_per_m2": 2.97, "asymmetry": 0.08, "isotope": "2H", "quadrupole_coupling_size_MHz": 0.205, "highest_NQR_line_MHz": 0.158}, "H10": {"Vzz_1e21_V_per_m2": 2.96, "asymmetry": 0.08, "isotope": "2H", "quadrupole_coupling_size_MHz": 0.204, "highest_NQR_line_MHz": 0.157}, "H11": {"Vzz_1e21_V_per_m2": 2.82, "asymmetry": 0.09, "isotope": "2H", "quadrupole_coupling_size_MHz": 0.195, "highest_NQR_line_MHz": 0.151}, "S": {"Vzz_1e21_V_per_m2": 0.59, "asymmetry": 0.17, "isotope": "33S", "quadrupole_coupling_size_MHz": 0.998, "highest_NQR_line_MHz": 0.502}}}, "ground_state": {"method": "r²SCAN+rVV10", "program": "dft", "energy_above_hull_meV_per_atom": 224, "magnetic_order": "none"}, "notes_on_the_results": {"notes": ["By Löwdin's projections, N1's p orbital along the axis of Vzz holds 1.51 electrons, and the two across it 1.24 each on average; N2's p orbital along the axis of Vzz holds 1.47 electrons, and the two across it 1.25 each on average; N4's p orbital along the axis of Vzz holds 1.51 electrons, and the two across it 1.24 each on average. These counts move charge from anions to cations, so they compare only between sites with like neighbours, and to about 0.03 electron. In our tests such counts followed large changes of a gradient, but not always those of about 10%.", "The remaining notes are on the crystal's structure and ground state.", "Its volume ends 7% smaller than in the measured structure from which it began. The calculation leaves out thermal and zero-point expansion."]}, "run_times": {"this_property": ["r²SCAN+rVV10 single point with electric field gradients (62 atoms, 80 k-points): 20 s on 16 vCPUs (AMD EPYC).", "r²SCAN+rVV10 single point (62 atoms, 80 k-points): 97 s on 16 vCPUs (Intel Xeon).", "Together these used 31 vCPU-minutes."]}}